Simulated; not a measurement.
{"formula": "KCrVCl6", "space_group": "P-31c", "property": "effective masses", "method": {"name": "r²SCAN+U+rVV10 without spin–orbit coupling or phonons, as the bare bands' conductivity masses, averaged over each edge's carriers at 300 K", "program": "The DFT code and BoltzTraP2 26.3.1"}, "notes": ["A carrier's mass is the harmonic mean over directions.", "The distance to the next band is the least at one k-point, among the states within 0.1 eV of the edge.", "A density-of-states mass is that of one band with both spins which would hold as many carriers.", "The moments are held in their order, which a real crystal may have lost at 300 K. Another order, even of nearly the same energy, can halve or double a heavy mass.", "Values are capped at 50 mₑ. A heavier mass is only rough, and the interpolation's noise can make it far too light.", "These masses can depend strongly on the U, and with the same U two codes differed by a quarter in one of our tests. Real carriers in such a crystal may hop as small polarons, which are left out.", "The remaining notes are on the crystal's structure and ground state.", "In our tests on five chlorides and bromides, the gap in r²SCAN with a U was up to 1.5 eV too narrow.", "r²SCAN+U+rVV10 can choose the wrong magnetic order, or give one to a crystal that really has none."], "caution": "Some of these results are doubtful; see the notes after them.", "values": {"electron_mass_mₑ": 28, "electron_masses_by_direction_mₑ": {"in the ab plane": 24, "along c": 41}, "electron_density_of_states_mass_mₑ": 12, "effective_density_of_conduction_states_at_300_K_per_cm3": 1e+21, "conduction_bottom_at": "M", "distance_to_the_next_conduction_band_of_its_spin_eV": 0.0, "distance_to_the_conduction_bottom_of_the_other_spin_eV": 1.39, "hole_mass_mₑ": "over 50", "hole_masses_by_direction_mₑ": {"in the ab plane": 50, "along c": "over 50"}, "hole_density_of_states_mass_mₑ": 20, "effective_density_of_valence_states_at_300_K_per_cm3": 2.3e+21, "valence_top_at": "M", "distance_to_the_next_valence_band_of_its_spin_eV": 0.0, "distance_to_the_valence_top_of_the_other_spin_eV": 2.3}, "structure": {"cell": {"a": 6.268, "c": 13.672}, "sites": [["K", "2b", 0, 0, 0], ["Cr", "2c", "1/3", "2/3", 0.25], ["V", "2d", "2/3", "1/3", 0.25], ["Cl", "12i", 0.0134, 0.3699, 0.1504]], "relaxed_in": "r²SCAN+U+rVV10 (U = 1 eV on Cr and 1 eV on V)", "starting_structure": "a calculated one from the Alexandria database"}, "ground_state": {"method": "r²SCAN+U+rVV10", "program": "dft", "energy_above_hull_meV_per_atom": 12, "magnetic_order": "ferromagnetic", "kind_of_order_is_decided_in_this_method": false}, "notes_on_the_results": {"notes": ["Holes, whose edge lies at M: 49.8 mₑ in the ab plane and 270 along c, with a harmonic mean of 68. Their density-of-states mass, that of one band with both spins which would hold as many carriers as all their valleys do, is 20.3 mₑ. At the edge's own wavevector, the next band of its spin lies 0.02 eV lower. Among the states within 0.1 eV of the edge, that vertical distance falls to zero. The other spin's edge lies about 2.30 eV lower.", "The gap of these bands, 1.05 eV, is well under HSE06's, 1.99, but HSE06 can overstate the gaps of such compounds, so either may be the nearer.", "A check of the slopes at some points suggests that the interpolation makes the electrons about 13% too heavy.", "A check of the slopes at some points suggests that the interpolation makes the holes about 10% too heavy.", "The remaining notes are on the crystal's structure and ground state.", "The magnetic order is undecided, since the lowest states are too close to rank with confidence."], "on_the_method": {"known_error": "We have no test on magnets or on bands as narrow as its electrons' and holes', whose masses depend strongly on the functional and the U, and whose real carriers often hop as small polarons."}}, "run_times": {"this_property": ["r²SCAN+U+rVV10 single point with band energies, 5 runs (18 atoms, 108 k-points, spin-polarised): from 23 s (bands at 1 k-point) to 2.4 min (bands at 320 k-points) on 16 vCPUs (Intel Xeon), summing to 5.1 min.", "BoltzTraP2, band interpolation and Boltzmann transport (18 atoms, 10 bands, 31 irreducible k-points): 3 s on 4 vCPUs (AMD EPYC).", "Together these used 82 vCPU-minutes."]}}